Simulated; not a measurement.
{"formula": "Ca4MgPt", "space_group": "F-43m", "property": "optical response and colour of a metal", "method": {"name": "r²SCAN", "program": "dft", "known_error": "In our tests on 21 metals, its reflectance near 633 nm missed the measured one by 4 percentage points in the median, but by 19 to 28 in copper, TiN and AuAl₂, and in an earlier test by 38 in VN."}, "notes": ["The spectrum is that of independent particles, without local fields or spin–orbit coupling. The free electrons' damping isn't calculated, but taken as 0.1 eV. The transitions between bands are smeared by 0.1 eV, and their lifetimes, which would smooth peaks and dips, are left out.", "A reflectance is a flat surface's at normal incidence, and the colour is that of its mirror reflection in daylight. They and ε are means over polarisations. The film is free-standing and has that mean ε, and the sunlight is AM1.5G. The sphere is far smaller than the wavelength, and a value for a range is a mean over photon energy.", "The lowest plasmon is taken as the first energy at which ε₁ rises through zero with an ε₂ under 2, or under 5 if that zero is sharp. The strongest peak of energy loss can lie far higher. Over 8 eV ε₁ often grazes zero, so the plasmon can be many eV wide, and another zero could have counted. Its energy hasn't been tested against measurement."], "values": {"unscreened_plasma_energy_of_free_electrons_eV": 2.42, "lowest_plasmon_eV": 9.85, "interband_onset_eV": null, "reflectance_percent": {"450 nm": 55, "550 nm": 67, "633 nm": 70, "650 nm": 71}, "permittivity_at_633_nm": {"ε1": -9.8, "ε2": 7.9}, "interband_ε2": {"0.5 eV": 99, "0.75 eV": 41, "1 eV": 21, "1.25 eV": 17, "1.5 eV": 16, "2 eV": 7.4, "3 eV": 3.2, "5 eV": 3.3}, "plasmonic_quality_−ε1/ε2_at_633_nm": 1.2, "colour_CIELAB": {"L*": 86, "a*": -2, "b*": 10, "C*": 11}, "sunlight_absorbed_by_an_opaque_piece_percent": 32, "daylight_through_a_10_nm_film_percent": 50, "absorption_of_a_small_sphere_in_water_um2_per_um3": {"400 to 700 nm": 50, "700 to 1350 nm": 6.1}, "mean_interband_ε2_from_800_to_2500_nm": 32}, "structure": {"cell": {"a": 14.392}, "sites": [["Ca", "16e", 0.0928, 0.0928, 0.0928], ["Ca", "24f", 0.3037, 0, 0], ["Ca", "24g", 0.5583, 0.25, 0.25], ["Mg", "16e", 0.3273, 0.3273, 0.3273], ["Pt", "16e", 0.8887, 0.8887, 0.8887]], "relaxed_in": "r²SCAN", "starting_structure": "a guess, made by putting other elements into another crystal's structure, and relaxing or resizing it with learned potentials"}, "ground_state": {"method": "r²SCAN", "program": "dft", "energy_above_hull_meV_per_atom": 9, "magnetic_order": "none"}, "notes_on_the_results": {"notes": ["With the transitions between bands, the lowest plasmon lies at 9.85 eV, where the mean ε₁ rises through zero and ε₂, with the free electrons' part, is 0.49.", "Up to 8 eV, the mean ε₂ of the transitions between bands has local peaks of 4.6 at 3.6 eV and 3.5 at 4.5 eV. It is already over 1 at 0.3 eV, the lowest energy that is looked at, so no onset is given. A clear window, in which it stays under 1 just above the plasmon, is looked for only where the plasmon lies under 5 eV.", "Between 0.5 and 5 eV, a small sphere of it in water absorbs with its most prominent peak at 2.77 eV, where its cross-section for each volume is 91 μm² per μm³ and ε is −3.2 + 3.2i. The sphere's plasmon needs ε₁ near −3.5 and a small ε₂."]}, "run_times": {"this_property": ["r²SCAN single point with independent-particle optics (24 atoms, 5×5×5 k-mesh, 437 bands, k·p interpolation between the k-points): 3.5 min on 16 vCPUs (Intel Xeon)."]}}